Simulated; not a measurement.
{"formula": "Fe7Ir", "space_group": "P4/mmm", "property": "plasma frequency and Fermi velocity", "method": {"name": "r²SCAN", "program": "The DFT code and BoltzTraP2 26.3.1", "known_error": "In our tests on 28 metals, its plasma frequencies missed the measured ones by 13% in the median and were mostly too high, most of all in the magnets Fe and FeSn, at 1.7 and 2.6 times the measured."}, "notes": ["BoltzTraP2 interpolated the bands from 205 irreducible k-points. The sums over the Fermi surface are at 300 K, without spin–orbit coupling. The plasma frequency is Drude's, unscreened. All electrons are taken to have one mean free path λ, which isn't calculated. Correlations that make electrons heavier are left out.", "These are the figures of the magnetic order that is given, and can change much with that order.", "The remaining notes are on the crystal's structure and ground state.", "The magnetic orders were compared without spin–orbit coupling, which is strong on Ir, and can change which is lowest.", "r²SCAN can give a metal moments that are too large, or that the real one lacks, and can choose the wrong order."], "structure": {"cell": {"a": 4.107, "c": 5.793}, "sites": [["Fe", "1a", 0, 0, 0], ["Fe", "1b", 0, 0, 0.5], ["Fe", "1c", 0.5, 0.5, 0], ["Fe", "4i", 0, 0.5, 0.2444], ["Ir", "1d", 0.5, 0.5, 0.5]], "relaxed_in": "r²SCAN", "starting_structure": "a calculated one from the Open Quantum Materials Database"}, "values": {"plasma_frequency_eV": 5.11, "rms_fermi_velocity_1e5_m_per_s": 4.33, "resistivity_times_mean_free_path_1e-16_ohm_m2": 10.5, "lowest_plasma_frequency_eV": 5.04, "highest_plasma_frequency_eV": 5.26, "resistivity_times_mean_free_path_along_best_axis_1e-16_ohm_m2": 10.3, "resistivity_times_mean_free_path_along_worst_axis_1e-16_ohm_m2": 10.6, "spin_polarisation_of_current_percent": 34}, "ground_state": {"method": "r²SCAN", "program": "dft", "energy_above_hull_meV_per_atom": 0, "magnetic_order": "ferromagnetic"}, "notes_on_the_results": {"notes": ["The plasma frequency is 5.04 eV in the ab plane and 5.26 along c, with a root mean square of 5.11.", "The resistivity times λ is 10.6 × 10⁻¹⁶ Ω m² in the ab plane and 10.3 along c, with a harmonic mean of 10.5.", "The mean plasma frequency is 4.18 eV for the majority spin and 2.94 eV for the minority spin, which add in squares. In these sums the two spins have 0.14 and 0.51 states per eV and atom, with root-mean-square velocities of 7.74 and 2.80 × 10⁵ m/s. With one relaxation time, the current's spin polarisation is 34%, in favour of the majority spin."]}, "run_times": {"this_property": ["r²SCAN single point with band energies, 3 runs (8 atoms, 864 k-points, spin-polarised): from 16 s (bands at 205 k-points) to 40 s (bands at 320 k-points) on 16 vCPUs, summing to 79 s.", "BoltzTraP2, band interpolation and Boltzmann transport, 2 runs (8 atoms, 20 bands): 32 s (84 irreducible k-points) and 32 s (205 irreducible k-points) on 4 vCPUs (Intel Xeon).", "Together these used 25 vCPU-minutes."]}}